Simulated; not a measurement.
{"formula": "Cs2SnP2Se6", "space_group": "P2_1/c", "property": "the gap in a hybrid whose share of exact exchange follows the crystal's screening", "method": {"name": "a dielectric-dependent hybrid, starting from the crystal as relaxed in r²SCAN+rVV10", "program": "dft", "run_in": "DD-r²SCANH with r²SCAN's spin–orbit coupling", "in_general": "DD-r²SCANH is r²SCAN with a share 1/ε∞ of exact exchange at every range. Elements beyond Ni bring spin–orbit coupling, except beside some lanthanides. Zero-point motion, narrowing wide gaps by up to 1 eV, is omitted. Allowing for both, over 39 solids (Riemelmoser et al., 2026, Nat. Commun. 17, 8323) its mean error was 0.1 eV for gaps under 4.5 eV and 0.4 above. HSE06 rivals it only below 2 eV. The DFT code gives the permittivity and the levels, and our own scripts find the band edges among them.", "caveats": ["This hybrid has no fitted number, but its authors chose r²SCAN as its base by agreement with measured band gaps, and this crystal may have been among those compared."]}, "caution": "Some of these results are doubtful; see the notes after them.", "values": {"band_gap_by_DD-r²SCANH_in_eV": 3.27, "excess_of_the_least_direct_gap_over_the_band_gap_by_DD-r²SCANH_in_eV": null, "electronic_permittivity_by_r²SCAN": 5.15}, "structure": {"cell": {"a": 10.08, "b": 12.77, "c": 11.274, "beta": 94.26}, "sites": [["Cs", "4e", 0.1093, 0.1628, 0.1012], ["Cs", "4e", 0.3426, 0.6549, 0.8418], ["Sn", "4e", 0.2871, 0.0254, 0.7242], ["P", "4e", 0.0165, 0.0408, 0.4125], ["P", "4e", 0.4684, 0.5797, 0.4648], ["Se", "4e", -0.0038, 0.582, 0.7743], ["Se", "4e", 0.1532, 0.65, 0.1138], ["Se", "4e", 0.2073, 0.1163, 0.4279], ["Se", "4e", 0.2484, 0.564, 0.4421], ["Se", "4e", 0.4621, 0.1976, 0.91], ["Se", "4e", 0.4559, 0.0946, 0.2106]], "relaxed_in": "r²SCAN+rVV10", "starting_structure": "a measured one from the Crystallography Open Database"}, "notes_on_the_results": {"notes": ["The DFT code calculated the crystal as relaxed in r²SCAN+rVV10, with no atom moved, in the dielectric-dependent hybrid DD-r²SCANH, which here is r²SCAN with 19.4% exact exchange at every range.", "That share is the inverse of the electronic permittivity, which by perturbation theory in r²SCAN is 5.15, the mean of the principal values 4.49, 4.55 and 6.40.", "Band gap in DD-r²SCANH, with r²SCAN's change from spin–orbit coupling: 3.27 eV. Without the coupling the band gap is 3.29 eV, direct, at Γ.", "The hybrid's own run with the coupling didn't finish, so the change that the coupling makes is r²SCAN's. Where that change is large, the gap may be up to 0.2 eV too wide. Whether it is direct with the coupling isn't known."], "on_the_method": {"caveats": ["The hybrid's own run with the coupling didn't finish, so the change that the coupling makes is r²SCAN's. Where that change is large, the gap may be up to 0.2 eV too wide."]}}, "run_times": {"this_calculation": ["r²SCAN DFPT permittivity and Born charges with their ground state (44 atoms, 16 k-points, further k-points of its own for the field's response): 2.3 min on 16 vCPUs (AMD EPYC).", "r²SCAN-based global hybrid single point with band energies (44 atoms, 4 k-points, bands at 7 k-points): 17 min on 32 vCPUs (AMD EPYC).", "r²SCAN+SOC single point with band energies (44 atoms, 4 k-points, with a search for the band edges over many further k-points): 66 s on 16 vCPUs (AMD EPYC).", "The DFT code, check of an input that wasn't run, unfinished: 50 s on 32 vCPUs (AMD EPYC).", "r²SCAN single point, 2 runs (44 atoms): 10 s (8 k-points) and 33 s (36 k-points) on 16 vCPUs (AMD EPYC).", "r²SCAN single point with band energies, 3 runs (44 atoms, 8 k-points): from 29 s to 43 s (both of those: bands at 20 k-points) on 16 vCPUs (AMD EPYC), summing to 1.9 min.", "Together these used 11 vCPU-hours."]}}